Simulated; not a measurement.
{"formula": "MgMnO2", "space_group": "R-3m", "property": "orbital make-up of the electronic states", "method": {"name": "r²SCAN+U (U = 1.7 eV on Mn), with Löwdin's projections of the states", "program": "our DFT code", "known_error": "In our tests on eleven compounds of Cr to Ni, VASP's U, which acts on other orbitals than our DFT code's, gave the d states 1 to 9 points more of the valence edge, in one made the lowest empty state another band's, and moved the d states' centre up by up to 0.4 eV and the anion's p down by up to 0.6 in the five where those were compared, while another choice of orbitals often changes a share by 10 to 60% of itself."}, "notes": ["Our DFT code projects the states on free atoms' orbitals, made orthogonal by Löwdin's method, and our own script averages over energy, so counts and shares are approximate.", "A shell's centre is the mean energy of the middle 80% of its filled states, over all its element's atoms, and its marks are the means around their 10% and 90% points. Its count includes its share of the bonds, so a formally empty shell has one too.", "What a shell has below the lowest energy that is counted, as in the 2s bands of N, O and F, is left out, so its count can be short.", "Energies are from the valence-band top, and states are counted down to −12 eV. A shell may have gaps between its marks, so its centre is a mean and needn't be a level. Weight in a distant band can pull a mark far out, and the centre too.", "The U lowers the filled states of the shell that it acts on and raises the empty ones, so these figures depend on its size.", "The shares of the highest filled and the lowest empty state are means over any states that are degenerate with them. Those within 0.3 eV can differ, since a flatter band nearby can outweigh that state.", "The remaining notes are on the crystal's structure and ground state.", "In our tests on oxides of divalent Mn or Ni, the gap in r²SCAN with a U was mostly too narrow, by up to 1.8 eV.", "r²SCAN+U can choose the wrong magnetic order, or give one to a crystal that really has none."], "caution": "Some of these results are doubtful; see the notes after them.", "structure": {"cell": {"a": 3.049, "c": 15.12}, "sites": [["Mg", "3a", 0, 0, 0], ["Mn", "3b", 0, 0, 0.5], ["O", "6c", 0, 0, 0.2553]], "relaxed_in": "r²SCAN+U (U = 1.7 eV on Mn)", "starting_structure": "a calculated one from the Alexandria database"}, "values": {"filled_shells": {"Mn 3d": {"electrons_per_atom": 5.2, "centre_eV": -2.71, "lower_mark_eV": -5.2, "upper_mark_eV": -0.4}, "O 2p": {"electrons_per_atom": 5.4, "centre_eV": -3.74, "lower_mark_eV": -5.7, "upper_mark_eV": -1.3}}, "shares_within_0.3_eV_of_the_valence_band_top_percent": {"O 2p": 49, "Mn 3d": 48, "the rest": 3}, "shares_within_0.3_eV_of_the_conduction_band_bottom_percent": {"O 2p": 5, "Mn 3d": 1, "the rest": 93}, "shares_of_the_highest_filled_state_percent": {"O 2p": 51, "Mn 3d": 47, "the rest": 2}, "shares_of_the_lowest_empty_state_percent": {"O 2p": 2, "Mn 3d": 1, "the rest": 97}}, "ground_state": {"method": "r²SCAN+U", "program": "our DFT code", "energy_above_hull_meV_per_atom": 18, "magnetic_order": "antiferromagnetic"}, "notes_on_the_results": {"notes": ["The rest of the states lies in shells that aren't named, such as most elements' outer s, or in no orbital, as between the atoms. At the conduction-band bottom it is so large that the named shells are a poor description. Most metals' empty p shells aren't projected on, so their neighbours' counts and shares take in part of that weight.", "The remaining notes are on the crystal's structure and ground state.", "A non-collinear magnetic order, of which none was calculated, is likely to be lower.", "In its magnetic order, a distortion shifts atoms by up to 0.03 Å, which is averaged out in the structure that is given."]}, "run_times": {"this_property": ["Our DFT code, r²SCAN+U single point with density of states (16 atoms, 100 k-points, 1,089-point k-mesh for the density of states, spin-polarised): 53 s on 16 vCPUs (AMD EPYC)."]}}